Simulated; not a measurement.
{"step": "Rh(CH2CHCH2)(CO)2* → Rh(CH2CHCH)(CO)2* + H*", "covered_by": "CO*, 8 in the cell, or 7.9 a nm²", "face": "Rh(111)", "about": "Part of a network of reactions for the thermal atomic layer deposition of Rh on itself. The slab was cut from the crystal at rev-vdW-DF2's lattice (a = 3.811 Å), and is 6.6 Å thick, with its lowest 50% of atoms held. In rev-vdW-DF2's tests of this slab with Cl, CO and an adatom, a finer k-mesh than the energies' moved an energy of adsorption by up to 0.01 eV (0.6%), a wider cell (where the site was the same) by 0.04 eV (2.1%), and more held layers by 0.06 eV (3.0%), where the percentages are of those energies' mean size. The clean slab has no moment in rev-vdW-DF2, but r²SCAN+rVV10 has a magnetic state that is 3 meV an atom lower, which isn't used.", "method": "Plane-wave PAW DFT in our DFT code. rev-vdW-DF2 made the structures and vibrations, from starts that learned potentials proposed, and r²SCAN+rVV10, optB88-vdW and RPBE are single points on those structures. optB88-vdW is close kin to rev-vdW-DF2, so their agreement shows little. RPBE has no dispersion, so it binds large fragments too weakly, to the slab and to each other. A star marks what is adsorbed. Energies are electronic, with no zero-point energy unless they say so. PET-MAD ran with D3 dispersion. The slab is Rh64, with its lowest 32 atoms held, in a cell of 1.01 nm² by 25 Å, with a dipole correction. Its k-mesh is 2×2 shifted for structures and 3×3 shifted for energies, which are extrapolated from a Gaussian smearing of 0.2 eV. Each energy had a search for lower electronic states. rev-vdW-DF2's also tested for a magnet, and the other methods have spin only where it found one. In a bond or a structure the slab's atoms are marked (s) and the layer's (l), and z is from the slab's highest atom under the layer alone. Atoms count as bonded within 1.22 times the sum of their covalent radii plus 0.1 Å, and hollows of different stacking aren't told apart. Wavenumbers are with the slab held still, so by the reduced mass the stretch of a bond to one of its atoms is too low, by up to about half where that atom is much the lighter. The layer is held still too, so the stretch of a heavy atom's bond to one of its light atoms can be several times too low. The layer's copies are spectators, and whatever the equation names is added to them. Every structure has that same count, which stay whole on the slab but are arranged anew, and its energy is taken against the layer alone, as its own search arranged it, which needn't be the lowest way. What is added can squeeze the spectators into the rest of a small cell, which can cost more than on a wide face at this coverage. Only a metal atom that is added, bare or in a complex, may bond to spectators, and not if one of its ligands is their like. Any other bond to one counts as another species, and so as another step. Whether such a layer would form, or last at a process's temperature, isn't tested here. Each reactant and product is at its lowest found, in a cell of its own with the whole layer. But Rh(CH2CHCH2)(CO)2* was sought by landing the free molecule, so a lower form may lie behind a barrier. A path may pass through such a form, and the values still count from the given one.", "the_layer_alone_in_rev-vdW-DF2": {"copies_by_their_bonds": {"C to 3 Rh": 8}}, "search": "The learned potential PET-MAD began 18 scans and 40 guesses with the bonds half made, tried tops in 64 further arrangements of the spectators, and refined the lowest. A further search put DFT's top on the clean face among the spectators. DFT tried only the lowest few paths, and a lower one may exist. Moves between sites, of the spectators too, are taken to be faster than the step.", "known_errors": ["Against 15 barriers of small molecules on Ru, Rh, Ir and NiAl, derived from measurements (three are those of functionals that match molecular beams, one of them RPBE), the mean absolute error was 0.41 eV (46% of the mean size) in rev-vdW-DF2, 0.50 (55%) in r²SCAN+rVV10, 0.35 (39%) in optB88-vdW and 0.16 (18%) in RPBE. On average rev-vdW-DF2 put the 7 from the gas 0.56 eV (77%) too low, the 5 splittings on the surface 0.29 eV (31%) too low and the 3 recombinations 0.28 eV (22%) too high. In rev-vdW-DF2, 29 differences between them of over 0.2 eV (0.87 on average) were 58% off, and 86% had the right sign. So rev-vdW-DF2 missed our pass mark (0.2 eV and 25%, with differences under 50% off and 85% right in sign). RPBE met it. Trends between faces are barely tested. No measured case had a halogen, a precursor or a large ligand, or was on Mo or a silicide.", "In all 26 whole reactions that were checked against tabulated enthalpies (of metal halides, carbonyls and RuO₄), all four methods put the way from the gaseous precursor to the film too far uphill, by a mean 1.6 to 1.9 eV a molecule (47% to 57% of the mean size). Their spread doesn't show this error, and how it's shared among the steps is unknown.", "That check is of clean faces. Among spectators only two values were checked, water's binding among O on Ru and CO's barrier to burning among O on Rh (with 0.44 of a layer, against the measured 0.5), and the mean absolute error was 0.18 eV (20% of the mean size) in rev-vdW-DF2, 0.33 (37%) in r²SCAN+rVV10, 0.18 (21%) in optB88-vdW and 0.27 (30%) in RPBE. These are too few for a pass.", "A lower arrangement may exist. A fragment that is no step's reactant has seldom had such a start.", "Of 161 random states and tops on covered faces, a search twice as long from another seed found one lower by over 0.1 eV for 29 (18%), by 1.12 eV at most, and only a higher one for 25. It found one for 1 of the 2 that had none.", "In 14 random cases with no spin in the narrower cells, VASP's r²SCAN+rVV10 gave the saddles' heights over their two ends within 0.008 eV of this program's on average (1.0% of their mean size), and 0.04 eV at worst."], "outcome": "The top is a saddle that was converged on DFT's forces, with a negative curvature along its mode. DFT relaxations from its two sides gave the structures before and after it. Those could stop at 0.05 eV/Å, so either may be a shelf and no true minimum.", "top_above_the_reactants_eV": {"covered": {"rev-vdW-DF2": 1.11, "r²SCAN+rVV10": 1.14, "optB88-vdW": 1.16, "RPBE": 1.45, "range": "0.34 eV, 28% of their mean size (0.05 eV without RPBE)"}, "clean": {"rev-vdW-DF2": 0.69, "r²SCAN+rVV10": 0.57, "optB88-vdW": 0.89, "RPBE": 1.21}}, "top_above_the_free_molecule_eV": {"covered": {"rev-vdW-DF2": -1.08, "r²SCAN+rVV10": -1.69, "optB88-vdW": -1.05, "RPBE": 1.94, "range": "3.63 eV, 252% of their mean size (0.64 eV without RPBE)", "signs": "differ, but only by RPBE's"}, "clean": {"rev-vdW-DF2": -2.58, "r²SCAN+rVV10": -3.21, "optB88-vdW": -2.36, "RPBE": -0.42}}, "rise_of_the_top_from_the_clean_face_eV": {"rev-vdW-DF2": 1.5, "r²SCAN+rVV10": 1.52, "optB88-vdW": 1.31, "RPBE": 2.36, "range": "1.05 eV, 63% of their mean size (0.21 eV without RPBE)", "signs": "agree"}, "entrance": "PET-MAD pressed the molecule through the layer onto the slab and lifted it off in several ways, and DFT relaxed only the highest point of the lowest one or two, with the height of its centre held and springs that keep its bonds from stretching far, which can raise it. A point whose layer then moved by over 0.8 Å is passed over, so the easiest way in may be lower. It lay 1.9 Å from the slab, and at -0.41 eV against the free molecule in rev-vdW-DF2. So no clear barrier over the gas was seen, but the potential may hide one further in. The layer moved by up to 0.4 Å in that relaxation, so a point further in may lie higher.", "rates": {"about": "By transition-state theory, at kT/h over the highest in free energy of the top and the two sides, with no tunnelling, diffusion or count of equivalent paths. Where two fragments meet, a constant is per site, and is to be multiplied by both coverages. The adsorbate's atoms vibrate harmonically on a rigid slab, with imaginary modes and those under 50 cm⁻¹ raised to that, which understates the entropy of what is loosely bound. They leave out the layer's own vibrations and the entropy of its arrangements. The products apart have no energy here, so no rise to them is counted.", "°C": [200, 300, 400], "forward": {"rev-vdW-DF2_zero_point_change_to_the_top_eV": -0.17, "rev-vdW-DF2_prefactor_over_the_top_at_300_°C_per_s": "1.1e+13", "log10_rate_constant_per_s": {"rev-vdW-DF2": [3.0, 4.8, 6.1], "r²SCAN+rVV10": [2.7, 4.6, 5.9], "optB88-vdW": [2.5, 4.4, 5.8], "RPBE": [-0.6, 1.8, 3.6], "range": [3.6, 3.0, 2.5], "range_without_RPBE": [0.5, 0.4, 0.3]}}, "from_the_gas": {"about": "Of an ideal gas that is trapped at every collision, and then either leaves or takes this step, on 15 sites a nm². It assumes a free way to where the path begins, which may be a ready hole in the layer, so the real chance may be orders of magnitude lower.", "collisions_per_site_and_s_at_10_Pa": [5700.0, 5200.0, 4800.0], "log10_chance_per_collision_if_the_way_in_is_free": {"rev-vdW-DF2": [0.0, 0.0, 0.0], "r²SCAN+rVV10": [0.0, 0.0, 0.0], "optB88-vdW": [0.0, 0.0, 0.0], "RPBE": [-26.9, -23.3, -20.7], "range": [26.9, 23.3, 20.7], "range_without_RPBE": [0.0, 0.0, 0.0]}}}, "in_rev-vdW-DF2": {"apart": {"Rh(CH2CHCH2)(CO)2*": "Rh to 3 Rh; C to 1 Rh (×2)", "H*": "H to 3 Rh"}, "along_the_path": {"before": {"eV_against_the_top_on_the_structures_mesh": -0.36, "parting_C2–H4_Å": 1.14, "bonded": "Rh to 4 Rh; C to 2 Rh; H to 1 Rh; C to 1 Rh"}, "top": {"eV_against_the_top_on_the_structures_mesh": 0.0, "parting_C2–H4_Å": 1.66, "bonded": "Rh to 4 Rh; C to 2 Rh; H to 1 Rh; C to 1 Rh"}, "after": {"eV_against_the_top_on_the_structures_mesh": -0.44, "parting_C2–H4_Å": 2.78, "bonded": "Rh to 4 Rh; C to 2 Rh; H to 3 Rh; C to 1 Rh"}}, "at_the_top": {"bonds_to_the_slab_Å": {"Rh1–Rh(s)": [2.56, 2.6, 2.89, 2.92], "C2–Rh(s)": [2.09, 2.15], "H4–Rh(s)": [1.6], "C12–Rh(s)": [2.03]}, "own_bonds_Å": {"Rh1–C5": 2.2, "C2–C5": 1.47, "Rh1–C7": 2.21, "C5–C7": 1.4, "Rh1–C10": 1.89, "C10–O11": 1.15, "Rh1–C12": 2.02, "C12–O13": 1.17}, "bader_charge_e": 0.28, "bader_charges_e": {"Rh1": 0.41, "C2": -0.2, "C5": -0.06, "C7": -0.08, "C10": 1.04, "O11": -1.06, "C12": 0.88, "O13": -1.04}, "work_function_eV": {"the_layer_alone": 7.17, "with_it": 6.29}, "wavenumbers_cm-1": "676i 71 89 96 109 128 155 169 183 239 305 346 359 375 396 413 427 443 461 483 497 558 724 873 894 944 972 1066 1207 1247 1379 1468 1863 1950 2042 3004 3028 3073 3192", "to_the_nearest_spectators_Å": ["H9–O(l) 2.06", "H3–O(l) 2.34", "H3–C(l) 2.56"], "structure_Å": "Rh1 0.00 0.00 2.00; C2 -1.52 2.43 1.77; H3 -1.53 3.47 2.13; H4 -3.13 2.08 1.59; C5 -1.22 1.58 2.93; H6 -0.62 2.12 3.68; C7 -1.77 0.35 3.28; H8 -1.61 -0.04 4.29; H9 -2.63 -0.05 2.76; C10 1.20 0.19 3.45; O11 1.84 0.32 4.39; C12 -0.03 -2.01 2.20; O13 0.01 -2.69 3.15; Rh(s) -0.05 -2.24 0.18; Rh(s) -1.39 -0.02 -0.19; Rh(s) 1.32 -0.02 -0.19; Rh(s) -0.07 2.29 0.18; Rh(s) -2.70 2.25 0.06; O(l) -4.20 -1.37 2.54; O(l) -2.87 5.33 2.57; C(l) -0.05 5.41 1.37"}}, "notes": ["In RPBE the reactant lies above the free molecule at this structure, so barriers and rates from that state mean little there."], "run_times": ["a search for a fragment's layers with the learned potential PET-MAD (104 atoms): 1,546 s on 16 vCPUs (AMD EPYC).", "anneals by molecular dynamics, and relaxations with a learned potential, and not DFT (80 atoms): 103 s on one shared H100.", "relaxations with a learned potential, and not DFT (80 atoms): 1 s on one shared H100.", "rev-vdW-DF2 relaxation of a slab in our DFT code, 5 runs (80 atoms): 43 to 154 s each on 16 vCPUs (AMD EPYC, Intel Xeon).", "rev-vdW-DF2 single point on a slab in our DFT code, with a search for lower electronic states, 3 runs (80 to 93 atoms): 28 to 285 s each on 16 vCPUs (AMD EPYC).", "a search for a fragment's poses with the learned potential PET-MAD (77 atoms): 1,433 s on 16 vCPUs (AMD EPYC).", "a search for a step's saddles with the learned potential PET-MAD, 3 runs (77 to 93 atoms): 456 to 1,896 s each on 16 vCPUs (AMD EPYC, Intel Xeon).", "a search for a fragment's poses among spectators with the learned potential PET-MAD (93 atoms): 769 s on 16 vCPUs (AMD EPYC).", "rev-vdW-DF2 search for a saddle and its ends in our DFT code, with the learned potential PET-MAD choosing the steps, 3 runs (93 atoms): 639 to 1,038 s each on 16 vCPUs (AMD EPYC, Intel Xeon).", "r²SCAN+rVV10 single point on a slab in our DFT code, with a search for lower electronic states, 2 runs (80 to 93 atoms): 123 to 197 s each on 16 vCPUs (AMD EPYC).", "optB88-vdW single point on a slab in our DFT code, with a search for lower electronic states, 2 runs (80 to 93 atoms): 46 s each on 16 vCPUs (AMD EPYC).", "RPBE single point on a slab in our DFT code, with a search for lower electronic states, 2 runs (80 to 93 atoms): 36 to 98 s each on 16 vCPUs (AMD EPYC, Intel Xeon).", "rev-vdW-DF2 force constants of an adsorbate by finite differences in our DFT code, 3 runs (93 atoms): 508 to 1,528 s each on 16 vCPUs (AMD EPYC, Intel Xeon)."]}